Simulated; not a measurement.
{"material": "amorphous SiO₂/largely crystalline HfO₂ with an oxide layer of 75% In and 25% Mg", "family": "dipole layers between amorphous silica and largely crystalline hafnia", "design": {"dopant": "Mg", "codopant": "In", "share": 75}, "added_cations_1e14_per_cm2": {"In": 5.44, "Mg": 1.81}, "method": "Learned potentials made this structure. NEP89 quenched the two films, and PET-MAD relaxed them, and then, with every mass set to 25 u, melted the middle of the stack at 5000 K, held it at 3200 K for 4.5 ps, cooled it to 1400 K in 9 ps and then to 100 K, and relaxed it. r²SCAN at 500 eV (PAW, Γ point, dipole correction) then relaxed it for up to 12 steps, towards 0.12 eV/Å. Atoms tagged 0 stayed where the potentials put them, and those tagged 2 moved as one body. The undoped stacks' and crystalline oxides' values were calculated beforehand in the DFT code, with the same PAW files. A threshold shift is the vacuum step of a blank, which is the same stack with a layer of HfO₂, less this stack's.", "check_against_measurements": "This method missed its check: for six elements, differences between mean shifts were 0.32 V off, where 0.25 was allowed and predicting no change gives 0.44. That supports a large change's direction, and not its size. The other quantities are unchecked. No measured shift was compared for In.", "limits": "There is no silicon channel, gate metal or fixed charge, and the layer was put at the interface by hand. The potentials have no explicit long-range electrostatics. PET-MAD's energies favour large dipoles more than r²SCAN's do, so it probably exaggerates differences between layers. The slab's free faces can set its gap. The melt's height is fixed by an assumed volume for each oxide, which the added thickness mostly repeats.", "note": "This is one small glass. Its step scatters from glass to glass by 0.6 to 1.2 V, depending on the layer, so only the mean of many is a prediction. A state's shares are as the DFT code divides it among the atoms, and another division would give other shares.", "zero_of_the_shifts": "The blank only adds HfO₂ to HfO₂, which should shift nothing, yet its vacuum step lies 0.26 ± 0.05 V from that of the stack with no layer, for an unknown cause. So the zero of these shifts is unsure by about that much, and those from the blank were mostly more negative than the measured ones.", "threshold_shift_of_all_cells_V": {"mean": -0.276, "standard_error": 0.065, "cells": 128, "mean_from_the_stack_with_no_layer": -0.012}, "r2SCAN": {"vacuum_step_hafnia_less_silica_eV": -1.799, "slab_gap_eV": 3.376, "highest_filled_state_shares": {"O": 0.95, "Si": 0.03, "Hf": 0.0, "In": 0.01, "Mg": 0.0}, "lowest_empty_state_shares": {"O": 0.55, "Si": 0.04, "Hf": 0.08, "In": 0.32, "Mg": 0.01}, "threshold_shift_V": 0.434, "largest_force_left_eV_per_angstrom": 0.089, "dopants": {"In": {"effective_coordination_number": 4.52, "oxygen_bond_angstrom": 2.107, "share_of_its_oxygens_on_Si": 0.78, "share_of_its_oxygens_on_Hf": 0.41}, "Mg": {"effective_coordination_number": 3.92, "oxygen_bond_angstrom": 1.986, "share_of_its_oxygens_on_Si": 0.88, "share_of_its_oxygens_on_Hf": 0.25}}, "Si_O_Si_bridges": 36, "oxygens_on_one_Si": 24, "O_O_bonds": 0}, "structure_from_the_learned_potentials": {"cell_angstrom": [10.5, 10.5, 29.0], "elements": "O O O O O Si Si O Si Si Si Si O O O O O O Si O O O Si O Si Si O Si Si O O O O O O Si O O O O Si O O O O Si Si Si O O O Si Si Si O O O O O O O Si O O O Si O O Si Si O O Hf O O O Hf Hf O O O O Hf O O Hf O O Hf O Hf O O O Hf O O O O O Hf Hf O O O O O O O Hf O O O O O O O Hf Hf Hf Hf O O O O O Hf O O Hf Hf O O Hf Hf O O Hf Hf O Hf Hf O O O In O In O O O Mg O O O In O O In O In In Mg", "tags": "0001110111010010110000111011001110100011000101001010110000100111100011111221121121211121112222111222211222222112111211222111222222121121121112211111111111111111111", "positions_angstrom": [[0.65, 7.372, 8.832], [7.923, 1.244, 9.061], [8.606, 9.774, 6.048], [6.902, 0.826, 19.89], [3.097, 10.147, 10.892], [7.683, 6.926, 10.271], [7.054, 9.508, 6.491], [6.356, 7.562, 11.065], [8.243, 2.8, 9.424], [5.272, 6.928, 12.137], [3.577, 5.791, 7.423], [1.415, 6.472, 16.229], [9.646, 9.429, 8.356], [1.666, 3.479, 5.496], [8.856, 8.055, 10.323], [0.365, 2.667, 7.594], [9.047, 0.619, 11.81], [1.799, 4.898, 11.17], [6.63, 6.561, 7.226], [2.725, 1.775, 7.118], [2.504, 6.864, 6.824], [7.392, 6.573, 8.671], [3.766, 7.846, 14.873], [1.093, 1.354, 11.484], [6.646, 2.224, 14.734], [6.426, 0.661, 8.798], [5.524, 0.628, 10.192], [9.966, 1.906, 11.534], [10.016, 9.482, 6.788], [9.395, 3.806, 5.723], [9.725, 2.659, 10.112], [8.345, 5.686, 10.995], [5.122, 10.072, 12.688], [0.58, 0.2, 6.604], [5.039, 2.144, 15.078], [1.262, 1.297, 7.607], [8.175, 3.65, 8.036], [7.003, 2.709, 5.797], [7.237, 3.257, 10.604], [4.064, 6.43, 11.182], [0.353, 3.848, 6.447], [1.536, 0.612, 9.036], [5.041, 6.431, 7.515], [4.02, 1.728, 12.178], [3.737, 4.37, 6.677], [6.814, 6.016, 14.52], [5.783, 1.675, 6.106], [3.136, 2.977, 6.112], [9.862, 2.988, 12.718], [4.432, 2.27, 5.379], [5.246, 6.349, 18.02], [7.929, 3.869, 6.45], [3.212, 5.224, 10.451], [1.588, 0.058, 10.522], [6.676, 9.743, 8.063], [6.801, 7.912, 6.321], [5.627, 1.62, 7.741], [6.175, 0.134, 5.664], [6.272, 5.882, 12.947], [0.434, 5.36, 7.064], [0.163, 8.031, 6.371], [10.187, 8.487, 9.554], [0.605, 9.303, 10.637], [7.203, 0.708, 14.704], [2.31, 9.083, 17.658], [0.928, 6.899, 7.277], [2.892, 5.455, 8.854], [7.207, 5.324, 6.339], [4.487, 0.304, 11.42], [1.763, 2.729, 15.367], [4.103, 3.891, 10.782], [2.114, 3.498, 14.021], [6.789, 2.37, 18.099], [1.657, 10.465, 21.608], [10.401, 8.07, 23.618], [8.067, 8.782, 18.212], [6.637, 7.567, 17.164], [3.404, 1.381, 22.092], [10.466, 8.95, 19.739], [10.438, 1.142, 19.914], [6.905, 0.012, 23.563], [4.537, 7.585, 13.464], [10.402, 6.63, 22.095], [5.504, 8.887, 18.402], [7.308, 2.964, 16.08], [8.477, 5.139, 19.454], [5.152, 7.744, 21.804], [4.67, 7.982, 16.218], [1.618, 10.176, 19.359], [8.25, 5.185, 14.365], [5.153, 9.218, 23.193], [8.664, 5.216, 21.609], [3.403, 0.012, 23.564], [8.65, 7.742, 21.807], [3.327, 2.543, 18.347], [3.332, 1.168, 19.964], [6.921, 6.302, 20.013], [6.899, 8.07, 23.621], [5.153, 2.496, 21.801], [6.905, 5.261, 23.564], [5.154, 3.967, 23.192], [1.789, 5.187, 19.487], [2.191, 1.144, 15.122], [10.406, 5.261, 23.568], [3.404, 5.262, 23.566], [3.404, 8.072, 23.619], [8.664, 10.464, 21.609], [1.656, 5.214, 21.609], [10.406, 0.01, 23.566], [1.243, 9.99, 16.091], [5.061, 1.249, 18.026], [8.654, 2.493, 21.806], [3.457, 6.46, 19.942], [1.253, 3.455, 18.749], [6.923, 3.739, 19.59], [1.653, 7.743, 21.808], [5.088, 3.696, 17.835], [3.717, 7.797, 18.315], [3.402, 6.632, 22.093], [6.901, 6.632, 22.095], [1.654, 9.217, 23.194], [3.376, 9.131, 19.848], [8.311, 6.197, 17.626], [1.9, 1.136, 17.817], [5.158, 10.469, 21.608], [10.405, 2.82, 23.616], [8.654, 9.216, 23.194], [6.902, 2.822, 23.617], [1.656, 2.493, 21.804], [1.656, 3.966, 23.193], [10.446, 2.044, 17.963], [3.406, 2.821, 23.618], [8.483, 1.272, 17.986], [5.232, 5.026, 19.484], [6.903, 1.383, 22.093], [10.364, 6.081, 19.722], [10.425, 10.341, 17.66], [8.657, 3.966, 23.193], [5.009, 10.416, 19.549], [9.111, 3.717, 18.105], [8.813, 10.314, 19.359], [10.405, 1.38, 22.092], [5.155, 5.217, 21.607], [3.473, 3.969, 19.77], [10.398, 9.93, 14.703], [4.021, 0.534, 14.206], [5.744, 5.337, 15.46], [8.246, 4.272, 12.383], [2.96, 9.279, 14.808], [0.494, 7.83, 16.368], [0.223, 2.598, 15.983], [4.58, 3.961, 15.912], [6.754, 2.977, 13.29], [2.145, 6.3, 17.742], [2.62, 6.699, 15.16], [9.892, 7.728, 18.119], [2.812, 3.331, 16.484], [0.474, 5.237, 15.978], [2.361, 3.163, 12.055], [7.188, 7.45, 15.222], [9.099, 4.453, 16.112], [8.859, 0.15, 13.755], [5.6, 2.963, 11.566]]}, "structure_after_r2SCAN": {"cell_angstrom": [10.5, 10.5, 29.0], "elements": "O O O O O Si Si O Si Si Si Si O O O O O O Si O O O Si O Si Si O Si Si O O O O O O Si O O O O Si O O O O Si Si Si O O O Si Si Si O O O O O O O Si O O O Si O O Si Si O O Hf O O O Hf Hf O O O O Hf O O Hf O O Hf O Hf O O O Hf O O O O O Hf Hf O O O O O O O Hf O O O O O O O Hf Hf Hf Hf O O O O O Hf O O Hf Hf O O Hf Hf O O Hf Hf O Hf Hf O O O In O In O O O Mg O O O In O O In O In In Mg", "tags": "0001110111010010110000111011001110100011000101001010110000100111100011111221121121211121112222111222211222222112111211222111222222121121121112211111111111111111111", "positions_angstrom": [[0.65, 7.372, 8.832], [7.923, 1.244, 9.061], [8.606, 9.774, 6.048], [6.98, 0.352, 19.606], [3.123, 10.047, 10.779], [7.775, 6.851, 10.248], [7.054, 9.508, 6.491], [6.47, 7.436, 11.09], [8.259, 2.789, 9.4], [5.372, 6.713, 12.046], [3.577, 5.791, 7.423], [1.493, 6.064, 15.948], [9.646, 9.429, 8.356], [1.666, 3.479, 5.496], [8.873, 8.045, 10.332], [0.365, 2.667, 7.594], [9.069, 0.505, 11.711], [1.852, 4.817, 11.171], [6.63, 6.561, 7.226], [2.725, 1.775, 7.118], [2.504, 6.864, 6.824], [7.392, 6.573, 8.671], [3.826, 7.526, 14.719], [1.112, 1.261, 11.461], [6.75, 1.905, 14.515], [6.426, 0.661, 8.798], [5.552, 0.618, 10.178], [9.986, 1.798, 11.515], [10.016, 9.482, 6.788], [9.395, 3.806, 5.723], [9.721, 2.63, 10.131], [8.508, 5.62, 10.916], [5.135, 9.845, 12.544], [0.58, 0.2, 6.604], [5.158, 1.863, 14.933], [1.262, 1.297, 7.607], [8.175, 3.65, 8.036], [7.003, 2.709, 5.797], [7.214, 3.28, 10.522], [4.178, 6.271, 11.07], [0.353, 3.848, 6.447], [1.536, 0.612, 9.036], [5.041, 6.431, 7.515], [4.053, 1.571, 12.136], [3.737, 4.37, 6.677], [6.929, 5.742, 14.354], [5.783, 1.675, 6.106], [3.136, 2.977, 6.112], [9.912, 2.864, 12.708], [4.432, 2.27, 5.379], [5.266, 5.863, 17.783], [7.929, 3.869, 6.45], [3.241, 5.106, 10.405], [1.612, -0.011, 10.487], [6.676, 9.743, 8.063], [6.801, 7.912, 6.321], [5.627, 1.62, 7.741], [6.175, 0.134, 5.664], [6.306, 5.57, 12.813], [0.434, 5.36, 7.064], [0.163, 8.031, 6.371], [10.188, 8.477, 9.544], [0.622, 9.252, 10.632], [7.236, 0.366, 14.456], [2.354, 8.611, 17.415], [0.928, 6.899, 7.277], [2.892, 5.455, 8.854], [7.207, 5.324, 6.339], [4.501, 0.18, 11.349], [1.838, 2.401, 15.166], [4.09, 3.726, 10.663], [2.237, 3.27, 13.902], [6.865, 1.893, 17.829], [1.748, 9.951, 21.324], [10.492, 7.557, 23.334], [8.148, 8.306, 17.951], [6.69, 7.075, 16.944], [3.495, 0.868, 21.807], [10.549, 8.465, 19.467], [10.53, 0.66, 19.646], [6.996, -0.502, 23.278], [4.67, 7.361, 13.361], [10.493, 6.116, 21.81], [5.608, 8.365, 18.226], [7.474, 2.588, 15.855], [8.573, 4.667, 19.184], [5.244, 7.231, 21.52], [4.717, 7.587, 16.064], [1.69, 9.696, 19.096], [8.36, 4.945, 14.194], [5.244, 8.704, 22.909], [8.755, 4.703, 21.324], [3.494, -0.501, 23.28], [8.741, 7.229, 21.522], [3.42, 2.061, 18.084], [3.41, 0.681, 19.681], [7.009, 5.828, 19.721], [6.99, 7.557, 23.336], [5.244, 1.982, 21.517], [6.996, 4.747, 23.279], [5.244, 3.454, 22.907], [1.871, 4.704, 19.209], [2.239, 0.82, 14.858], [10.497, 4.748, 23.284], [3.494, 4.749, 23.282], [3.495, 7.559, 23.334], [8.755, 9.951, 21.324], [1.747, 4.701, 21.325], [10.496, -0.503, 23.282], [1.321, 9.604, 15.849], [5.143, 0.75, 17.734], [8.745, 1.98, 21.522], [3.518, 5.966, 19.681], [1.353, 2.953, 18.525], [7.03, 3.26, 19.307], [1.744, 7.229, 21.523], [5.19, 3.213, 17.582], [3.774, 7.331, 18.083], [3.493, 6.119, 21.809], [6.992, 6.118, 21.81], [1.745, 8.704, 22.909], [3.454, 8.654, 19.602], [8.404, 5.726, 17.352], [1.975, 0.659, 17.514], [5.249, 9.955, 21.324], [10.496, 2.307, 23.331], [8.745, 8.703, 22.909], [6.993, 2.308, 23.333], [1.747, 1.98, 21.52], [1.747, 3.453, 22.909], [10.521, 1.594, 17.719], [3.497, 2.307, 23.333], [8.567, 0.82, 17.722], [5.321, 4.533, 19.216], [6.994, 0.87, 21.808], [10.463, 5.608, 19.464], [10.485, 9.885, 17.419], [8.748, 3.453, 22.908], [5.094, 9.932, 19.273], [9.253, 3.274, 17.871], [8.895, 9.831, 19.068], [10.496, 0.866, 21.807], [5.246, 4.704, 21.323], [3.564, 3.487, 19.496], [10.458, 9.577, 14.474], [4.11, 0.259, 14.104], [5.937, 5.065, 15.391], [8.312, 4.127, 12.229], [3.037, 8.956, 14.667], [0.568, 7.416, 16.066], [0.302, 2.208, 15.76], [4.664, 3.687, 15.722], [6.832, 2.731, 13.128], [2.202, 5.852, 17.465], [2.72, 6.327, 14.908], [9.982, 7.261, 17.825], [2.902, 2.951, 16.296], [0.572, 4.819, 15.679], [2.39, 3.013, 11.936], [7.263, 7.203, 15.0], [9.21, 4.019, 15.856], [8.88, -0.281, 13.546], [5.606, 2.814, 11.477]]}, "run_times": ["melt and quench of 2 cells with the learned potential PET-MAD, 64 runs (163 atoms): 2,043 to 5,865 s each on 4 vCPUs (AMD EPYC, Intel Xeon).", "r²SCAN relaxation, 128 runs (163 atoms): 87 to 713 s each on 16 vCPUs (AMD EPYC, Intel Xeon).", "HSE06 single point, 4 runs (163 atoms): 634 to 851 s each on 16 vCPUs (AMD EPYC, Intel Xeon)."]}